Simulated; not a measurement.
{"formula": "GdNiO3", "space_group": "R-3c", "property": "magnetic moments under pressure", "method": {"name": "r²SCAN+U (U = 2.4 eV on Ni), from cells of slightly less and more volume with the shape and atoms relaxed, at 0 K", "program": "dft", "known_error": "In our tests of r²SCAN on three strongly magnetic metals, the net moment's fall with pressure was within 12% of the measured one in two of them, but three times too small in YFe₂, and in 29 crystals whose d ln m/d ln V was 1 or more, another meta-GGA found no magnetic order in half, and typically differed by a factor of two in the rest."}, "notes": ["The remaining notes are on the crystal's structure and ground state.", "r²SCAN+U can choose the wrong magnetic order, or give one to a crystal that really has none."], "caution": "The crystal's structure or ground state is in some doubt; see the notes after the results.", "structure": {"cell": {"a": 5.423, "c": 12.612}, "sites": [["Gd", "6a", 0, 0, 0.25], ["Ni", "6b", 0, 0, 0], ["O", "18e", 0.4193, 0, 0.25]], "relaxed_in": "r²SCAN+U (U = 2.4 eV on Ni)", "starting_structure": "a calculated one from the Open Quantum Materials Database"}, "values": {"log_moment_slope_with_log_volume": 0.25, "hydrostatic_bulk_modulus_GPa": 187}, "ground_state": {"method": "r²SCAN+U", "program": "dft", "energy_above_hull_meV_per_atom": 26, "magnetic_order": "ferromagnetic", "kind_of_order_is_decided_in_this_method": false}, "notes_on_the_results": {"notes": ["With 2% less and more volume (steps of 0.02 in ln V), and the shape and atoms relaxed, in the same magnetic order, the pressure changes by +3.93 and −3.56 GPa, which is a bulk modulus of 187 GPa. Each 1% of volume changes a by 0.30% and c by 0.40%.", "The integral of the spin density's size, which is 1.71 μB per atom, changes by −0.49% when squeezed and by +0.51% when stretched, so d ln m/d ln V is 0.25. The net moment doesn't change.", "The remaining notes are on the crystal's structure and ground state.", "The crystal lies 26 meV per atom above another structure of this formula, one from the Materials Project in space group Pnma.", "The magnetic order is undecided, since the lowest states are too close to rank with confidence.", "The Ni ions lie on a symmetry axis and, by a rough count from the net moment, may have their d level partly filled, and no run started from a Jahn–Teller distortion that alternates from ion to ion. So r²SCAN+U could have missed a gap that needs such a distortion, or an order of the orbitals or charges.", "The crystal comes out as a metal with its U, which suits insulators: a U favours moments, and an order of charges or orbitals that would open a gap can be missed."]}, "run_times": {"this_property": ["r²SCAN+U relaxation in a fixed cell, 5 runs (10 atoms, 1,024 k-points, spin-polarised): from 16 s (1 step) to 32 s (3 steps) on 16 vCPUs (AMD EPYC), summing to 2.0 min."]}}